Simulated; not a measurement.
{"material": "amorphous SiO₂/largely crystalline HfO₂ with an oxide layer of 75% Li and 25% Eu", "family": "dipole layers between amorphous silica and largely crystalline hafnia", "design": {"dopant": "Li", "codopant": "Eu", "share": 25}, "added_cations_1e14_per_cm2": {"Eu": 1.81, "Li": 5.44}, "method": "Learned potentials made this structure. NEP89 quenched the two films, and PET-MAD relaxed them, and then, with every mass set to 25 u, melted the middle of the stack at 5000 K, held it at 3200 K for 4.5 ps, cooled it to 1400 K in 9 ps and then to 100 K, and relaxed it. r²SCAN in VASP at 420 eV (PAW, Γ point, dipole correction) then relaxed it for up to 12 steps, towards 0.12 eV/Å. Atoms tagged 0 stayed where the potentials put them, and those tagged 2 moved as one body. A threshold shift is the vacuum step of a blank, which is the same stack with a layer of HfO₂, less this stack's. The learned potential is poor for open 4f shells, so it melted Y in place of Eu, and only the DFT relaxation tells the two apart. There Eu is trivalent, with its 4f electrons held in the core, so their levels are left out of the gap. Our DFT code has no PAW file of Eu, Gd or Yb with 4f in the core, so VASP calculated these cells. The undoped ones are our DFT code's.", "check_against_measurements": "This method missed its check: for six elements, differences between mean shifts were 0.32 V off, where 0.25 was allowed and predicting no change gives 0.44. That supports a large change's direction, and not its size. The other quantities are unchecked. No measured shift was compared for Eu. No measured shift was compared for Li.", "limits": "There is no silicon channel, gate metal or fixed charge, and the layer was put at the interface by hand. The potentials have no explicit long-range electrostatics. PET-MAD's energies favour large dipoles more than r²SCAN's do, so it probably exaggerates differences between layers. The slab's free faces can set its gap. The melt's height is fixed by an assumed volume for each oxide, which the added thickness mostly repeats.", "note": "This is one small glass. Its step scatters from glass to glass by 0.6 to 1.2 V, depending on the layer, so only the mean of many is a prediction. A state's shares are of its weight inside VASP's PAW spheres, and another division would give other shares.", "zero_of_the_shifts": "The blank only adds HfO₂ to HfO₂, which should shift nothing, yet its vacuum step lies 0.26 ± 0.05 V from that of the stack with no layer, for an unknown cause. So the zero of these shifts is unsure by about that much, and those from the blank were mostly more negative than the measured ones.", "threshold_shift_of_all_cells_V": {"mean": -0.708, "standard_error": 0.075, "cells": 128, "mean_from_the_stack_with_no_layer": -0.443}, "r2SCAN": {"vacuum_step_hafnia_less_silica_eV": 0.034, "slab_gap_eV": 3.403, "highest_filled_state_shares": {"O": 0.91, "Si": 0.0, "Hf": 0.08, "Li": 0.01, "Eu": 0.0}, "lowest_empty_state_shares": {"O": 0.42, "Si": 0.16, "Hf": 0.14, "Li": 0.04, "Eu": 0.25}, "threshold_shift_V": -1.423, "largest_force_left_eV_per_angstrom": 0.88, "dopants": {"Eu": {"effective_coordination_number": 4.58, "oxygen_bond_angstrom": 2.264, "share_of_its_oxygens_on_Si": 0.38, "share_of_its_oxygens_on_Hf": 0.75}, "Li": {"effective_coordination_number": 2.72, "oxygen_bond_angstrom": 1.932, "share_of_its_oxygens_on_Si": 0.07, "share_of_its_oxygens_on_Hf": 1.0}}, "Si_O_Si_bridges": 46, "oxygens_on_one_Si": 4, "O_O_bonds": 0}, "structure_from_the_learned_potentials": {"cell_angstrom": [10.5, 10.5, 28.0], "elements": "O O O Si O O Si Si O O O O O O Si O O Si Si O O O Si O O Si Si Si Si O O O Si Si O O O O O O O O O Si O Si O O O O O O Si Si Si O Si O Si O Si O O Si O Si Si O O O O O O O Hf O O O Hf O O O Hf O O O O Hf Hf Hf O Hf Hf Hf O Hf Hf O Hf O Hf Hf O O O Hf Hf O O O O O Hf O O O Hf O O O Hf Hf O Hf O Hf Hf O O O O O O O O O Hf O O O O O O O Li Li Li Li O Eu O Li O Eu O Li O O", "tags": "00101011101100111000011000001111010101111000110011001100011111110000110021212221121112122211212111211121221221111212221222212111111222112222121211111111111111", "positions_angstrom": [[1.993, 1.491, 8.858], [4.124, 2.274, 7.461], [3.932, 7.648, 11.055], [9.264, 4.665, 5.937], [8.627, 9.081, 10.297], [5.684, 2.677, 5.43], [4.593, 10.247, 9.441], [3.606, 3.829, 11.227], [8.008, 1.022, 10.157], [8.797, 4.752, 7.492], [6.58, 8.302, 12.094], [0.854, 5.836, 9.888], [2.145, 7.383, 7.922], [10.11, 0.345, 8.614], [6.283, 5.14, 10.57], [2.152, 9.004, 12.254], [3.541, 3.561, 9.661], [0.971, 0.713, 7.851], [4.201, 2.12, 5.856], [4.209, 0.537, 5.494], [8.827, 8.846, 5.947], [3.896, 2.519, 12.138], [8.659, 10.341, 9.231], [0.707, 1.694, 6.568], [6.186, 9.282, 5.926], [2.077, 8.446, 6.689], [9.853, 7.606, 6.257], [4.667, 9.713, 6.314], [4.889, 1.296, 11.755], [3.413, 9.028, 14.602], [7.502, 4.789, 11.604], [6.514, 4.398, 9.166], [0.854, 7.152, 8.886], [8.862, 3.898, 11.317], [7.365, 2.613, 7.561], [4.952, 4.763, 11.467], [4.688, 10.034, 7.903], [3.13, 9.816, 9.924], [1.178, 6.56, 12.711], [1.156, 8.248, 10.06], [4.485, 10.387, 12.437], [10.065, 7.369, 7.883], [2.804, 2.816, 5.283], [7.881, 3.848, 8.478], [4.881, 1.18, 10.127], [7.873, 1.256, 11.755], [1.689, 9.894, 7.293], [1.978, 3.761, 7.56], [10.114, 4.706, 11.892], [6.176, 6.674, 10.172], [3.549, 8.567, 6.013], [7.71, 10.076, 7.95], [3.153, 9.821, 13.214], [0.998, 5.516, 11.524], [2.926, 2.761, 8.428], [8.186, 3.61, 5.264], [1.425, 3.113, 6.174], [5.738, 9.257, 9.968], [8.141, 8.864, 11.876], [8.253, 10.394, 12.555], [5.542, 7.972, 10.884], [8.818, 2.509, 12.159], [6.382, 1.716, 12.19], [2.564, 8.588, 10.776], [9.304, 6.249, 5.52], [7.235, 2.443, 5.938], [7.643, 9.903, 6.339], [7.726, 0.898, 5.648], [8.892, 3.582, 9.734], [2.254, 4.484, 11.72], [0.268, 4.088, 5.604], [0.856, 7.983, 5.705], [8.249, 4.896, 22.684], [9.242, 6.749, 16.78], [1.705, 3.143, 22.308], [8.167, 1.489, 16.9], [8.247, 1.397, 22.679], [0.234, 10.144, 20.922], [9.62, 8.394, 21.209], [0.775, 1.384, 15.392], [9.46, 1.11, 19.102], [0.232, 3.146, 20.92], [0.14, 8.425, 17.257], [6.846, 8.504, 18.833], [1.443, 4.944, 18.858], [2.956, 10.151, 20.724], [4.121, 5.016, 18.977], [1.706, 10.144, 22.31], [1.706, 6.643, 22.303], [6.956, 6.644, 22.311], [4.076, 1.627, 15.684], [2.601, 3.272, 18.648], [4.372, 8.396, 21.206], [2.525, 10.296, 18.714], [3.0, 8.396, 22.676], [7.935, 10.298, 18.528], [8.052, 6.797, 18.555], [4.133, 8.322, 19.132], [6.952, 3.144, 22.308], [1.501, 1.609, 18.437], [5.412, 1.366, 17.37], [4.902, 4.985, 16.947], [0.557, 1.395, 22.736], [0.671, 5.196, 15.197], [3.0, 4.894, 22.674], [9.62, 1.394, 21.208], [10.17, 1.311, 17.147], [5.809, 8.398, 22.736], [5.482, 3.143, 20.918], [0.607, 8.268, 15.116], [9.17, 5.129, 18.91], [3.854, 10.052, 17.236], [5.329, 8.405, 17.526], [2.958, 6.646, 20.72], [9.398, 8.311, 18.99], [5.484, 6.646, 20.921], [4.367, 1.394, 21.208], [0.559, 4.897, 22.734], [3.093, 3.907, 16.854], [8.208, 10.145, 20.725], [6.955, 10.144, 22.308], [9.618, 4.895, 21.209], [8.25, 8.394, 22.682], [2.577, 0.394, 15.622], [0.559, 8.392, 22.734], [2.687, 6.732, 18.673], [0.04, 5.141, 17.346], [2.239, 0.558, 13.63], [1.385, 6.731, 17.089], [6.585, 1.149, 18.972], [1.267, 10.114, 17.068], [8.206, 6.644, 20.726], [0.234, 6.644, 20.914], [5.808, 4.894, 22.733], [9.208, 9.785, 16.817], [10.28, 3.291, 16.921], [4.371, 4.894, 21.204], [5.806, 1.394, 22.734], [2.953, 3.14, 20.721], [2.998, 1.396, 22.684], [3.993, 1.552, 18.934], [8.204, 3.148, 20.724], [6.361, 6.47, 17.368], [5.486, 10.145, 20.915], [0.402, 10.129, 14.06], [0.52, 3.262, 15.17], [3.626, 3.336, 15.133], [7.868, 2.659, 18.755], [4.375, 5.206, 14.923], [9.962, 6.738, 14.226], [5.88, 3.307, 17.108], [7.828, 0.075, 15.781], [1.568, 8.462, 18.886], [2.495, 6.722, 15.127], [6.349, 10.024, 16.783], [5.334, 5.085, 13.437], [9.045, 7.9, 12.708], [3.856, 6.979, 16.926]]}, "structure_after_r2SCAN": {"cell_angstrom": [10.5, 10.5, 28.0], "elements": "O O O Si O O Si Si O O O O O O Si O O Si Si O O O Si O O Si Si Si Si O O O Si Si O O O O O O O O O Si O Si O O O O O O Si Si Si O Si O Si O Si O O Si O Si Si O O O O O O O Hf O O O Hf O O O Hf O O O O Hf Hf Hf O Hf Hf Hf O Hf Hf O Hf O Hf Hf O O O Hf Hf O O O O O Hf O O O Hf O O O Hf Hf O Hf O Hf Hf O O O O O O O O O Hf O O O O O O O Li Li Li Li O Eu O Li O Eu O Li O O", "tags": "00101011101100111000011000001111010101111000110011001100011111110000110021212221121112122211212111211121221221111212221222212111111222112222121211111111111111", "positions_angstrom": [[1.993, 1.491, 8.858], [4.124, 2.274, 7.461], [3.91, 7.726, 11.183], [9.264, 4.665, 5.937], [8.596, 9.108, 10.347], [5.684, 2.677, 5.43], [4.547, 10.287, 9.44], [3.631, 4.017, 11.18], [8.073, 1.089, 10.11], [8.797, 4.752, 7.492], [6.52, 8.266, 12.144], [0.808, 5.814, 9.794], [2.145, 7.383, 7.922], [10.11, 0.345, 8.614], [6.306, 5.252, 10.516], [2.263, 9.234, 12.422], [3.491, 3.665, 9.617], [0.971, 0.713, 7.851], [4.201, 2.12, 5.856], [4.209, 0.537, 5.494], [8.827, 8.846, 5.947], [3.897, 2.672, 12.008], [8.653, 10.348, 9.247], [0.707, 1.694, 6.568], [6.186, 9.282, 5.926], [2.077, 8.446, 6.689], [9.853, 7.606, 6.257], [4.667, 9.713, 6.314], [4.905, 1.5, 11.587], [3.885, 9.716, 14.686], [7.542, 4.961, 11.55], [6.529, 4.467, 9.128], [0.854, 7.152, 8.886], [8.874, 3.991, 11.332], [7.365, 2.613, 7.561], [4.977, 4.923, 11.389], [4.688, 10.034, 7.903], [3.106, 9.823, 9.96], [1.128, 6.844, 12.422], [1.197, 8.24, 10.094], [4.533, 10.606, 12.304], [10.065, 7.369, 7.883], [2.804, 2.816, 5.283], [7.881, 3.848, 8.478], [4.829, 1.287, 9.968], [7.868, 1.368, 11.689], [1.689, 9.894, 7.293], [1.978, 3.761, 7.56], [10.162, 4.749, 11.852], [6.154, 6.786, 10.096], [3.549, 8.567, 6.013], [7.71, 10.076, 7.95], [3.26, 10.235, 13.258], [0.973, 5.607, 11.459], [2.926, 2.761, 8.428], [8.186, 3.61, 5.264], [1.425, 3.113, 6.174], [5.712, 9.357, 10.038], [8.072, 8.918, 11.949], [8.083, 10.489, 12.503], [5.505, 8.037, 10.899], [8.819, 2.594, 12.167], [6.392, 1.96, 11.948], [2.531, 8.663, 10.927], [9.304, 6.249, 5.52], [7.235, 2.443, 5.938], [7.643, 9.903, 6.339], [7.726, 0.898, 5.648], [8.87, 3.622, 9.747], [2.293, 4.682, 11.701], [0.268, 4.088, 5.604], [0.856, 7.983, 5.705], [8.91, 6.159, 22.698], [9.95, 7.982, 16.914], [2.366, 4.406, 22.322], [9.312, 3.146, 16.704], [8.907, 2.66, 22.694], [0.894, 11.408, 20.937], [10.28, 9.657, 21.223], [1.743, 2.655, 15.522], [10.117, 2.389, 19.127], [0.892, 4.409, 20.935], [0.799, 9.649, 17.26], [7.546, 9.744, 18.881], [2.211, 6.261, 18.972], [3.617, 11.414, 20.739], [4.893, 6.281, 19.021], [2.366, 11.407, 22.324], [2.366, 7.906, 22.318], [7.617, 7.907, 22.326], [4.812, 2.648, 15.545], [3.143, 4.438, 18.651], [5.032, 9.659, 21.22], [3.298, 11.407, 18.726], [3.66, 9.659, 22.69], [8.664, 11.512, 18.608], [8.765, 8.043, 18.627], [4.843, 9.61, 19.13], [7.613, 4.407, 22.323], [2.249, 2.621, 18.709], [6.026, 2.55, 17.394], [5.692, 6.176, 17.116], [1.217, 2.658, 22.75], [1.264, 6.285, 15.411], [3.66, 6.157, 22.688], [10.28, 2.657, 21.223], [11.068, 2.553, 17.284], [6.469, 9.661, 22.75], [6.142, 4.406, 20.932], [1.0, 9.517, 15.142], [9.856, 6.325, 18.961], [4.635, 11.202, 17.188], [6.083, 9.637, 17.551], [3.619, 7.909, 20.734], [10.077, 9.587, 19.012], [6.145, 7.909, 20.936], [5.028, 2.657, 21.223], [1.219, 6.16, 22.748], [3.858, 5.138, 16.914], [8.868, 11.408, 20.739], [7.615, 11.408, 22.322], [10.278, 6.158, 21.223], [8.91, 9.657, 22.696], [3.327, 1.403, 15.526], [1.219, 9.655, 22.749], [3.413, 7.969, 18.724], [0.79, 6.382, 17.5], [2.5, 1.065, 13.668], [2.076, 7.968, 17.153], [7.389, 2.476, 18.821], [2.074, 11.248, 17.034], [8.867, 7.908, 20.74], [0.895, 7.907, 20.928], [6.468, 6.157, 22.747], [9.952, 11.166, 16.934], [11.761, 4.481, 17.439], [5.031, 6.157, 21.218], [6.466, 2.657, 22.749], [3.613, 4.403, 20.735], [3.659, 2.659, 22.698], [4.703, 2.751, 18.914], [8.864, 4.411, 20.738], [7.118, 7.694, 17.437], [6.146, 11.408, 20.93], [0.811, 11.426, 14.552], [1.807, 4.493, 15.547], [4.724, 4.441, 15.333], [8.68, 3.914, 18.717], [5.178, 6.297, 14.991], [10.56, 7.754, 14.257], [6.537, 4.438, 16.991], [8.622, 1.612, 15.892], [2.266, 9.662, 18.914], [3.308, 7.542, 15.288], [7.176, 11.305, 16.847], [6.202, 6.321, 13.467], [8.907, 7.971, 12.865], [4.632, 8.146, 17.002]]}, "run_times": ["melt and quench of 2 cells with the learned potential PET-MAD, 64 runs (158 atoms): 2,385 to 8,023 s each on 4 vCPUs (AMD EPYC, Intel Xeon).", "r²SCAN relaxation in VASP, 128 runs (158 atoms): 841 to 3,343 s each on 16 vCPUs (AMD EPYC, Intel Xeon).", "HSE06 single point in VASP, 4 runs (158 atoms): 1,158 to 1,667 s each on 16 vCPUs (AMD EPYC, Intel Xeon)."]}